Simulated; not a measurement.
{"formula": "Sr3Au2Al4", "space_group": "C2/m", "property": "electric field gradients and quadrupole couplings", "method": {"name": "r²SCAN", "program": "dft", "known_error": "These runs use's own PAW data, which differ from the ground state's."}, "notes": ["The gradients are for atoms at rest. Vzz is the tensor's principal value of largest size. A coupling is the size of eQVzz/h, for the isotope's tabulated quadrupole moment Q (Stone, IAEA, INDC(NDS)-0833, 2021). A site's number counts its element's sites in the structure's order.", "Spin–orbit coupling is left out, which can move the gradients at and beside Au. In our tests it moved some heavy elements' by next to nothing, and Bi's in Bi₂Se₃ by over half."], "caution": "Some of these results are doubtful; see the notes after them.", "values": {"sites": {"Sr1": {"Vzz_1e21_V_per_m2": 2.52, "asymmetry": 0.97, "isotope": "87Sr", "quadrupole_coupling_size_MHz": 18.6, "highest_NQR_line_MHz": 2.85}, "Sr2": {"Vzz_1e21_V_per_m2": -1.71, "asymmetry": 0.89, "isotope": "87Sr", "quadrupole_coupling_size_MHz": 12.6, "highest_NQR_line_MHz": 1.96}, "Au": {"Vzz_1e21_V_per_m2": 38.0, "asymmetry": 0.35, "Vzz_axis": "at 89° to its shortest bond (to Al)", "isotope": "197Au", "quadrupole_coupling_size_MHz": 503, "highest_NQR_line_MHz": 256}, "Al1": {"Vzz_1e21_V_per_m2": 2.82, "asymmetry": 0.19, "isotope": "27Al", "quadrupole_coupling_size_MHz": 10.0, "highest_NQR_line_MHz": 2.98}, "Al2": {"Vzz_1e21_V_per_m2": 3.55, "asymmetry": 0.09, "isotope": "27Al", "quadrupole_coupling_size_MHz": 12.6, "highest_NQR_line_MHz": 3.77}}}, "structure": {"cell": {"a": 11.911, "b": 4.495, "c": 9.087, "beta": 103.32}, "sites": [["Sr", "2a", 0, 0, 0], ["Sr", "4i", 0.3269, 0, 0.3413], ["Au", "4i", 0.3923, 0, 0.7251], ["Al", "4i", 0.0445, 0, 0.3765], ["Al", "4i", 0.2724, 0, 0.9348]], "relaxed_in": "r²SCAN", "starting_structure": "a calculated one from the Alexandria database"}, "ground_state": {"method": "r²SCAN", "program": "dft", "energy_above_hull_meV_per_atom": 55, "magnetic_order": "none"}, "notes_on_the_results": {"notes": ["By Löwdin's projections in the DFT code, Au's d orbitals hold 9.62 electrons, and dxy + dx²−y² − (dxz + dyz)/2 − dz² is −0.07, with z along the axis of Vzz. These counts move charge from anions to cations, so they compare only between sites with like neighbours, and to about 0.03 electron. A positive imbalance makes Vzz more positive, but uneven p orbitals, which aren't counted, often outweigh it.", "The gradient at Au is less sure than the known error says. Those of linear gold(I) were 11 to 38% too small, and those of square-planar gold(III) up to 1.9 mm/s off, most of all where the measured one is near zero.", "At Sr1, Sr2, Al1 and Al2, a coarser mesh of k-points may change the gradient by up to a quarter, or by 0.04 × 10²¹ V/m² where it is small.", "Where the asymmetry is near 1, Vzz's sign and axis say little."]}, "run_times": {"this_property": ["r²SCAN single point with electric field gradients (9 atoms, 1,728 k-points): 2.4 min on 4 vCPUs (Intel Xeon).", "r²SCAN single point with electric field gradients on a coarser k-mesh as a check (9 atoms, 810 k-points): 40 s on 4 vCPUs (Intel Xeon).", "r²SCAN single point (9 atoms, 400 k-points): 14 s on 16 vCPUs (Intel Xeon).", "Together these used 16 vCPU-minutes."]}}